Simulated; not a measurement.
{"formula": "La12Co5Rh", "space_group": "C2/m", "property": "relaxed structure and formation energy", "method": {"name": "r²SCAN+rVV10", "program": "dft", "known_error": "On layered crystals in our tests, it missed measured formation enthalpies by 0.08 eV per atom and volumes by 1.9% on average. Its competing phases and elements may have used any of our builds. Put on one zero, their energies agreed within 0.13 meV per atom in nine of ten, but about one magnetic run in fifty ended in another state."}, "notes": ["A learned potential took the relaxation's first steps, and DFT finished it. No distortion of lower symmetry was looked for, except any that an order of spins or orbitals brings, so the crystal may be unstable against one.", "The hull is built from a list of measured and predicted phases of these elements, in the same method. Most of those were relaxed by a learned potential and then loosely by DFT, which in a few left the potential's cell as it was.", "In our tests the cohesive energies of 22 transition metals missed by 0.4 eV per atom on average, and a compound carries its elements' errors in proportion.", "The states at the Fermi level are averaged over about 0.1 eV.", "A label such as La1 counts that element's sites, in the structure's order.", "Our list of phases has no other structure of this formula, so none was compared.", "r²SCAN puts the magnetic metals Cr, Fe and Co too low in energy beside many of their compounds, so one that has been made can seem unstable, most of all where that element is among its competing phases. In our tests, the formation energies of CoSb, Co₂P, Zr₂Co, HfCo₂, FeGe, FeSi and Cr₃Si lay about 0.1 to 0.2 eV per atom above measured ones, but those of Pt's alloys with Cr or Fe (CrPt₃, FePt, FePt₃ and Fe₃Pt) lay about as far below."], "caution": "Some of these results are doubtful; see the notes after them.", "values": {"formation_energy_eV_per_atom": -0.022, "energy_above_hull_meV_per_atom": 116, "cohesive_energy_eV_per_atom": 4.55, "band_gap_eV": 0.0, "states_at_fermi_level_per_eV_per_atom": 1.0, "unenhanced_sommerfeld_coefficient_mJ_per_K2_per_mol_of_atoms": 2.35, "density_g_per_cm3": 6.31, "volume_Å3_per_atom": 30.18, "magnetic_order": "ferromagnetic", "kind_of_order_is_decided_in_this_method": true, "net_moment_μB_per_formula_unit": 0.96, "dimensions_of_bonding": 2, "is_polar": false, "nearest_neighbours_Å": {"La–Co": 2.74, "La–Rh": 2.84}, "neighbours": {"La1 and La3": "2 Co at 2.75 to 2.76 Å, 1 Rh at 2.84 Å and 12 La at 3.69 to 4.21 Å", "La2 and La4": "3 Co at 2.74 to 2.78 Å and 3 La at 3.67 to 3.70 Å", "Co1, Co2 and Co3": "6 La at 2.74 to 2.78 Å [octahedron, angles 83 to 96°]", "Rh": "6 La at 2.84 Å [octahedron, angles 85 to 95°]"}, "lowest_mixture_of_other_formulas": [{"formula": "La4Co", "space_group": "I4_1/amd", "share_of_atoms": 0.432, "formation_energy_eV_per_atom": -0.035, "structure_is_from": "Alexandria"}, {"formula": "LaCo", "space_group": "P6_3/mmc", "share_of_atoms": 0.383, "formation_energy_eV_per_atom": -0.054, "structure_is_from": "our own calculations"}, {"formula": "La7Rh3", "space_group": "P6_3mc", "share_of_atoms": 0.185, "formation_energy_eV_per_atom": -0.552, "structure_is_from": "the Materials Project"}], "energy_above_that_mixture_meV_per_atom": 116}, "structure": {"cell": {"a": 7.079, "b": 12.258, "c": 12.724, "beta": 100.26}, "sites": [["La", "4i", 0.119, 0, 0.3819], ["La", "4i", 0.3006, 0, 0.8857], ["La", "8j", 0.1338, 0.3283, 0.382], ["La", "8j", 0.202, 0.1656, 0.1127], ["Co", "2a", 0, 0, 0], ["Co", "4g", 0, 0.3339, 0], ["Co", "4h", 0, 0.1667, 0.5], ["Rh", "2d", 0, 0.5, 0.5]], "relaxed_in": "r²SCAN+rVV10", "before_relaxation": {"source": "a calculated one from the Alexandria database", "space_group": "C2/m", "cell": {"a": 7.105, "b": 12.327, "c": 13.06, "beta": 100.18}, "sites": [["La", "4i", 0.1185, 0, 0.3833], ["La", "4i", 0.2988, 0, 0.8871], ["La", "8j", 0.1334, 0.3284, 0.3833], ["La", "8j", 0.2023, 0.1663, 0.1123], ["Co", "2a", 0, 0, 0], ["Co", "4g", 0, 0.3336, 0], ["Co", "4h", 0, 0.1668, 0.5], ["Rh", "2d", 0, 0.5, 0.5]]}}, "notes_on_the_results": {"notes": ["The strongest bonds, judged by their lengths, form layers, and the shortest contact between those is La–La at 4.07 Å.", "The formation energy is relative to double hcp La, ferromagnetic fcc Co (lower in r²SCAN+rVV10 than its usual form) and fcc Rh.", "The relaxed crystal is itself among the listed phases, one from Alexandria.", "DFT often gives a metal weak moments that the real one lacks, so this one's may not be real."]}, "run_times": {"relaxation_and_ground_state": ["The learned potential PET-OMat, first guess at the structure, which DFT may not use (18 atoms): 11 s on 4 vCPUs (AMD EPYC).", "r²SCAN+rVV10 single point, 14 runs (18 atoms): from 11 s (108 k-points, light settings) to 2.8 min (168 k-points, spin-polarised) on 16 vCPUs, summing to 14 min.", "r²SCAN+rVV10 relaxation (18 atoms, 75 k-points, spin-polarised, 5 steps): 77 s on 16 vCPUs (AMD EPYC).", "r²SCAN+rVV10 single point with band energies (18 atoms, 168 k-points, bands at 162 k-points, spin-polarised): 5.0 min on 16 vCPUs (Intel Xeon).", "Together these used 5.4 vCPU-hours."]}}